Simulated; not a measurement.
{"film": "amorphous In–Ga–Zn oxide (In:Ga:Zn = 5:1:3)", "defect": "an oxygen vacancy", "method": "Plane-wave PAW DFT in VASP 6.6.1, with the potentials In_d, Ga_d_GW, Zn, O and H, at 450 eV, in a periodic amorphous cell of about 72 metal atoms, made self-consistent at the one k-point (¼, ¼, ¼). Each run begins with a rough one in PBEsol, which in a charged cell gives a BRMIX warning, as it starts from neutral atoms. Every run is a single point at a structure that r²SCAN relaxed in our DFT code, in a cell that a learned potential had quenched. A defect's structure is a minimum from a search about one site. It needn't be the lowest there, nor its charge the stable one. The cell has one defect for about 100 O, and a uniform background cancels any charge. Its O are matched to the perfect film's by the least movement, which also names any vacant site, and a distance from the defect is from the nearest of that site and its H. r²SCAN and LAK are meta-GGAs, and HSE06 is a screened hybrid. A quadrupole coupling, as NMR sees it, is C_Q = eQV_zz/h, where V_zz is the largest principal value in size of the electric field gradient at the nucleus, with the atoms at rest and no spin. η is that tensor's asymmetry, from 0 to 1, and near 1 the sign of C_Q means little. Q is 2.85783 for ²H, −25.58 for ¹⁷O, 772 for ¹¹⁵In, 107 for ⁷¹Ga and 122 for ⁶⁷Zn, in mb (Pyykkö, Mol. Phys. 116, 1328, 2018), the last good to 8%. The cores are frozen, so their polarisation is left out. The atoms described are any H, any hydroxyl's O, the nearest metal to any H on metal and, where electrons are trapped, the nearby metal or pair of metals whose spheres gain most s electrons in r²SCAN. Beside an H, those must also match the metals that hold the electrons in our DFT code. If that leaves no O or no metal, the most changed one is added, which is that within 4 Å whose 1s level the defect moves most, up or down. In, Ga and Zn count as bonded to O within 2.65, 2.35 and 2.5 Å, and to H within 2.45, 2.2 and 2.25, and H to O within 1.3.", "film's_making": "The film is modelled by 6 cubic, periodic and stoichiometric cells of 168 atoms, with no surface and no hydrogen of their own. A learned potential cooled each from a melt, at 10 K/ps from 1,900 to 700 K, at no pressure. 2 more of this film's cells were dropped for beginning to crystallise. r²SCAN relaxed the cells to zero pressure, though a cube keeps a shear stress of about 1 GPa, and aged them: it put a vacancy (neutral, and +2) or a proton at each O, or a hydride beside each metal atom, relaxed, undid that and relaxed again, and kept any form that was over 0.04 eV lower with no O–O or metal–metal bond. A wider search can still find lower ones. A sputtered or ALD film isn't made so, and its structure may differ.", "known_errors": "Against PySCF's r²SCAN with all electrons in 11 small molecules, the gradients at In, Ga and Zn were on average 10 to 12% too small with the usual potentials, and 2 to 4% with semicore ones, which free the next s and p shells. With either they were about 4% too small at O, and 3% too large at H. In four cells of amorphous InGaZnO₄, semicore potentials raised In's by 10%, Ga's by 9% and Zn's by 4%. No value here is corrected for that. In five defects' cells with the usual potentials, a cutoff of 600 eV or four k-points moved an element's in r²SCAN by under 1% on average. No larger cell was tried, and no second code has repeated a film.", "lab_check": "Against seven measured couplings of Zn, Ga and O in crystalline oxides and hydroxides, r²SCAN's median miss was 20%, which misses our bar of 15%, LAK's 20% and HSE06's 18%. r²SCAN's were 20 to 26% too small at three Ga, 43% at the one Zn, and up to 17% too large at three O. With semicore potentials, which we tried afterwards, its median miss was 18%. We found none at In or H, or in a film.", "series": "Quadrupole couplings: oxygen vacancies in amorphous In–Ga–Zn oxide (In:Ga:Zn = 5:1:3)", "cell": {"name": "cell 2, site 135", "atoms_with_no_defect": "In40 Ga8 Zn24 O96", "side_Å": 12.97, "film's_density_g/cm³": 6.31}, "charge": "0", "metals_about_the_vacant_site_in_the_perfect_film": "In4", "atoms_within_4_Å_of_the_defect_or_described_below,_by_their_numbers_in_this_cell,_xyz_in_Å": "the vacant site: 0.00 0.00 0.00; In 31: -0.44 -0.68 -1.49; O 126: 1.46 0.24 -0.91; In 15: -0.46 1.80 0.25; In 1: -1.21 -0.87 1.42; In 27: 2.29 0.54 1.05; O 135: -0.26 -2.59 0.37; O 79: 0.86 -0.30 2.55; O 134: -1.31 1.23 2.15; O 156: 1.29 2.39 1.32; O 112: -0.62 0.72 -3.08; Zn 68: 1.05 1.77 -2.49; O 75: 0.83 -2.07 -2.46; O 86: -2.19 2.38 -0.83; O 123: -2.25 -1.78 -1.84; O 111: 0.46 3.19 -1.14; Zn 66: 1.49 -3.01 -0.88; O 82: -3.46 -1.31 0.83; In 32: 2.88 -0.78 -2.41; Zn 50: -0.09 0.98 3.79; O 107: 3.30 -1.25 1.70", "about_this_form": ["In r²SCAN this form's highest filled level lies over the conduction edge or within 0.3 eV of it, so in a larger cell the band may take its electrons."], "nuclei": [{"nucleus": "¹⁷O of atom 79", "is": "the most changed O within 4 Å", "neighbours_(and_how_many_O_each_metal_has)": "Ga at 1.89 Å (4 O), Zn at 2.02 Å (4 O), In at 2.24 Å (6 O), In at 2.42 Å (5 O)", "from_the_defect_Å": 2.7, "in_the_perfect_film": "Ga at 1.83 Å (4 O), Zn at 1.92 Å (4 O), In at 2.12 Å (5 O)", "moved_from_there_Å": 0.44, "in_the_perfect_film_in_r²SCAN": {"C_Q_MHz": 4.53, "η": 0.26}, "C_Q_MHz": {"r²SCAN": 1.86, "LAK": 1.77, "HSE06": 1.91}, "η": {"r²SCAN": 0.39, "LAK": 0.37, "HSE06": 0.44}}, {"nucleus": "¹¹⁵In of atom 31", "is": "a metal with a share of the trapped electrons", "neighbours": "O at 2.12, 2.13, 2.14 and 2.19 Å; nearest metal In at 3.02 Å", "from_the_defect_Å": 1.69, "in_the_perfect_film": "O at 2.07, 2.07, 2.11, 2.13 and 2.31 Å; nearest metal Zn at 3.00 Å", "moved_from_there_Å": 0.6, "s_electrons_gained_in_r²SCAN": 0.06, "in_the_perfect_film_in_r²SCAN": {"C_Q_MHz": -169, "η": 0.51}, "C_Q_MHz": {"r²SCAN": 114, "LAK": 125, "HSE06": 126}, "η": {"r²SCAN": 0.09, "LAK": 0.27, "HSE06": 0.14}}, {"nucleus": "¹¹⁵In of atom 1", "is": "a metal with a share of the trapped electrons", "neighbours": "O at 2.07, 2.22, 2.23, 2.36 and 2.42 Å; nearest metal In at 3.01 Å", "from_the_defect_Å": 2.06, "in_the_perfect_film": "O at 2.05, 2.11, 2.12, 2.17 and 2.29 Å; nearest metal Zn at 3.11 Å", "moved_from_there_Å": 0.4, "s_electrons_gained_in_r²SCAN": 0.06, "in_the_perfect_film_in_r²SCAN": {"C_Q_MHz": -278, "η": 0.78}, "C_Q_MHz": {"r²SCAN": -265, "LAK": -277, "HSE06": -284}, "η": {"r²SCAN": 0.88, "LAK": 0.83, "HSE06": 0.86}}], "other_atoms_within_4_Å": {"columns": "the atom (and its neighbours), its distance from the defect in Å, C_Q in MHz in the perfect film in r²SCAN, the same here in r²SCAN, LAK and HSE06, and η here in r²SCAN", "rows": ["O 126 (In3Zn) 1.74 1.76 2.64 -2.58 -2.98 0.99", "In 15 (4 O, was 5 O) 1.87 276 330 313 331 0.12", "In 27 (6 O) 2.58 -158 162 160 168 0.89", "O 135 (In2Zn2) 2.63 1.83 1.43 1.25 1.46 0.80", "O 134 (In3Zn) 2.80 2.55 2.38 2.13 2.45 0.25", "O 156 (In3Zn) 3.02 2.89 2.74 2.59 2.90 0.49", "O 112 (In3Zn) 3.23 -1.29 2.17 2.02 2.26 0.45", "Zn 68 (5 O, was 4 O) 3.24 16.8 8.8 8.8 8.6 0.87", "O 75 (In3Zn, was In2Zn) 3.32 4.53 -2.70 -2.52 -2.89 0.61", "O 86 (In3) 3.34 3.91 3.99 3.76 4.07 0.66", "O 123 (In3Zn) 3.41 2.04 -2.11 -1.94 -2.19 0.84", "O 111 (In2Zn2) 3.42 -1.80 -2.56 -2.48 -2.66 0.53", "Zn 66 (5 O, was 4 O) 3.47 33.3 35.0 35.7 35.3 0.46", "O 82 (In2Zn2, was InZn2) 3.79 2.62 -1.60 -1.53 -1.73 0.40", "In 32 (6 O, was 5 O) 3.84 117 -159 -158 -170 0.33", "Zn 50 (4 O) 3.91 21.9 16.9 17.2 17.1 0.45", "O 107 (InGaZn2, was InGaZn) 3.92 4.90 -3.34 -3.22 -3.39 0.91"]}, "run_times": ["r²SCAN ground state, with core levels and field gradients, in VASP, 2 runs (167 to 168 atoms): 593 to 819 s each on 16 vCPUs (Intel Xeon).", "LAK ground state, with core levels and field gradients, in VASP (167 atoms): 764 s on 16 vCPUs (AMD EPYC).", "HSE06 ground state, with core levels and field gradients, in VASP (167 atoms): 1,781 s on 16 vCPUs (Intel Xeon)."]}